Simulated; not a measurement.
{"formula": "TiAg3Au6", "space_group": "P2_1/m", "property": "magnetic ground state among collinear orders", "method": {"name": "r²SCAN", "program": "dft", "known_error": "On metals with no moment on V to Ni or in an f shell in our tests, it told rightly whether a magnet has a net moment or is an antiferromagnet in 4 of 7, gave moments to 7 of 18 that have no magnetic order, and made weak magnets' moments several times too large. Its competing phases and elements may have used any of our builds. Put on one zero, their energies agreed within 0.13 meV per atom in nine of ten, but about one magnetic run in fifty ended in another state."}, "notes": ["The moments are spins alone, and a site's is that within a sphere whose radius is about 0.4 of its atom's shortest bond.", "The values with spin–orbit coupling rest on a further run, with no atom moved and the spins started along c. All the others leave it out.", "r²SCAN can give a metal moments that are too large, or that the real one lacks, and can choose the wrong order."], "caution": "Some of these results are doubtful; see the notes after them.", "structure": {"cell": {"a": 9.059, "b": 4.133, "c": 9.259, "beta": 91.53}, "sites": [["Ti", "2e", 0.0529, 0.25, 0.3952], ["Ag", "2e", 0.2507, 0.25, 0.993], ["Ag", "2e", 0.4506, 0.25, 0.5991], ["Ag", "2e", 0.6522, 0.25, 0.2032], ["Au", "2e", 0.1398, 0.25, 0.69], ["Au", "2e", 0.3496, 0.25, 0.3], ["Au", "2e", 0.5488, 0.25, 0.9003], ["Au", "2e", 0.7623, 0.25, 0.5034], ["Au", "2e", 0.8478, 0.25, 0.8021], ["Au", "2e", 0.9531, 0.25, 0.1038]], "relaxed_in": "r²SCAN", "starting_structure": "a calculated one from the Alexandria database"}, "values": {"magnetic_order": "antiferromagnetic", "kind_of_order_is_decided_in_this_method": false, "net_moment_μB_per_formula_unit": 0.0, "site_moments_μB": {"Ti": [0.77, -0.77]}, "with_spin_orbit": {"sizes_of_spin_moments_μB": {"Ti": 0.73}}, "without_it_on_the_same_k_points": {"sizes_of_spin_moments_μB": {"Ti": 0.76}}, "list_of_orders": [{"order": "the ground state's order (spins opposed in none of the Ti–Ti pairs at 3.01 Å, all at 7.64 Å and all at 8.53 Å)", "energy_meV_per_magnetic_atom": -2.8}, {"order": "spins opposed in none of the Ti–Ti pairs at 3.01 Å, all at 7.64 Å and none at 8.53 Å", "energy_meV_per_magnetic_atom": -1.3}, {"order": "parallel spins", "energy_meV_per_magnetic_atom": 0}, {"order": "spins opposed in none of the Ti–Ti pairs at 3.01 Å, none at 7.64 Å and all at 8.53 Å", "energy_meV_per_magnetic_atom": 0.2}, {"order": "spins opposed in all of the Ti–Ti pairs at 3.01 Å, none at 7.64 Å and none at 8.53 Å (0.4 μB on Ti)", "energy_meV_per_magnetic_atom": 118}]}, "ground_state": {"method": "r²SCAN", "program": "dft", "energy_above_hull_meV_per_atom": 38}, "notes_on_the_results": {"notes": ["By their coarse meshes of k-points, the list's energies can be several meV off.", "The magnetic order is undecided, since the lowest states are too close to rank with confidence. One of them has a net moment of 1.0 μB per formula unit, and the values are for another. Spins are parallel out to 6.57 Å, and opposed in all of the Ti–Ti pairs at 7.64 Å and in none at 8.27 Å. The spins form (1 0 −1) layers 2.1 to 4.5 Å apart, two up and two down.", "This is the lowest state found from 11 collinear starts. The list's distances and energies, per Ti, are from rougher runs with fewer k-points, on the structure relaxed from parallel spins. With the full k-points, and relaxed only where that promised a gain, this state lies 1.8 meV per Ti below parallel spins. Relaxing this order promised next to no gain, so its structure is the one to which the parallel start relaxed. The list leaves out further states, from +22 up."]}}